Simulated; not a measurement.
{"formula": "Zr2Zn3Sn", "space_group": "Fmmm", "property": "electric field gradients and quadrupole couplings", "method": {"name": "r²SCAN", "program": "dft", "known_error": "In our tests on 74 crystals, 83 quadrupole couplings of various elements lay typically 10% from the measured ones, and within 25% four times in five, though small ones can be far off."}, "notes": ["The gradients are for atoms at rest. Vzz is the tensor's principal value of largest size. A coupling is the size of eQVzz/h, for the isotope's tabulated quadrupole moment Q (Stone, IAEA, INDC(NDS)-0833, 2021). A site's number counts its element's sites in the structure's order.", "Spin–orbit coupling is left out, which can move the gradients at and beside Sn. In our tests it moved some heavy elements' by next to nothing, and Bi's in Bi₂Se₃ by over half."], "caution": "Some of these results are doubtful; see the notes after them.", "values": {"sites": {"Zr1": {"Vzz_1e21_V_per_m2": -10.7, "asymmetry": 0.15, "isotope": "91Zr", "quadrupole_coupling_size_MHz": 45.4, "highest_NQR_line_MHz": 13.6}, "Zr2": {"Vzz_1e21_V_per_m2": -11.2, "asymmetry": 0.19, "isotope": "91Zr", "quadrupole_coupling_size_MHz": 47.8, "highest_NQR_line_MHz": 14.2}, "Zn1": {"Vzz_1e21_V_per_m2": 4.56, "asymmetry": 0.88, "Vzz_axis": "along a", "isotope": "67Zn", "quadrupole_coupling_size_MHz": 13.4, "highest_NQR_line_MHz": 3.63}, "Zn2": {"Vzz_1e21_V_per_m2": -3.11, "asymmetry": 0.56, "Vzz_axis": "at 30° to its shortest bond (to Zn)", "isotope": "67Zn", "quadrupole_coupling_size_MHz": 9.17, "highest_NQR_line_MHz": 2.61}, "Sn": {"Vzz_1e21_V_per_m2": 5.01, "asymmetry": 0.04}}}, "structure": {"cell": {"a": 6.522, "b": 8.803, "c": 15.257}, "sites": [["Zr", "8f", 0.25, 0.25, 0.25], ["Zr", "8g", 0.2481, 0, 0], ["Zn", "8i", 0, 0, 0.1605], ["Zn", "16m", 0, 0.241, 0.0801], ["Sn", "8i", 0, 0, 0.3338]], "relaxed_in": "r²SCAN", "starting_structure": "a calculated one from the Alexandria database"}, "ground_state": {"method": "r²SCAN", "program": "dft", "energy_above_hull_meV_per_atom": 27, "magnetic_order": "none"}, "notes_on_the_results": {"notes": ["At Zr1, Zr2 and Sn, a coarser mesh of k-points may change the gradient by up to a quarter, or by 0.04 × 10²¹ V/m² where it is small.", "Where the asymmetry is near 1, Vzz's sign and axis say little."]}, "run_times": {"this_property": ["r²SCAN single point with electric field gradients (12 atoms, 1,024 k-points): 21 s on 16 vCPUs (AMD EPYC).", "r²SCAN single point with electric field gradients (12 atoms, 384 k-points): 32 s on 4 vCPUs (AMD EPYC).", "Together these used 7.7 vCPU-minutes."]}}